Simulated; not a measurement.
{"formula": "Rh2AuIn", "space_group": "Fm-3m", "property": "optical response and colour of a metal", "method": {"name": "r²SCAN", "program": "dft", "known_error": "In our tests on 21 metals, its reflectance near 633 nm missed the measured one by 4 percentage points in the median, but by 19 to 28 in copper, TiN and AuAl₂, and in an earlier test by 38 in VN."}, "notes": ["The spectrum is that of independent particles, without local fields or spin–orbit coupling. The free electrons' damping isn't calculated, but taken as 0.1 eV. The transitions between bands are smeared by 0.1 eV, and their lifetimes, which would smooth peaks and dips, are left out.", "A reflectance is a flat surface's at normal incidence, and the colour is that of its mirror reflection in daylight. They and ε are means over polarisations. The film is free-standing and has that mean ε, and the sunlight is AM1.5G. The sphere is far smaller than the wavelength, and a value for a range is a mean over photon energy.", "r²SCAN puts the filled d bands of Au too high, so any transitions from them begin too low, in a true metal by some tenths of an eV. These are the figures of the magnetic order that is given, and can change much with that order. The plasma energy and colour can be far off if the moments are false.", "The lowest plasmon is taken as the first energy at which ε₁ rises through zero with an ε₂ under 2, or under 5 if that zero is sharp.", "The remaining notes are on the crystal's structure and ground state.", "The magnetic orders were compared without spin–orbit coupling, which is strong on Rh, and can change which is lowest."], "caution": "The crystal's structure or ground state is in some doubt; see the notes after the results.", "values": {"unscreened_plasma_energy_of_free_electrons_eV": 5.13, "lowest_plasmon_eV": null, "interband_onset_eV": null, "reflectance_percent": {"450 nm": 53, "550 nm": 56, "633 nm": 59, "650 nm": 59}, "permittivity_at_633_nm": {"ε1": -4.9, "ε2": 20}, "interband_ε2": {"0.5 eV": 26, "0.75 eV": 36, "1 eV": 36, "1.25 eV": 26, "1.5 eV": 25, "2 eV": 19, "3 eV": 11, "5 eV": 6.5}, "plasmonic_quality_−ε1/ε2_at_633_nm": 0.24, "colour_CIELAB": {"L*": 80, "a*": 1, "b*": 4, "C*": 4}, "sunlight_absorbed_by_an_opaque_piece_percent": 39, "daylight_through_a_10_nm_film_percent": 26, "absorption_of_a_small_sphere_in_water_um2_per_um3": {"400 to 700 nm": 18, "700 to 1350 nm": 5.3}, "mean_interband_ε2_from_800_to_2500_nm": 31}, "structure": {"cell": {"a": 6.363}, "sites": [["Rh", "8c", 0.25, 0.25, 0.25], ["Au", "4a", 0, 0, 0], ["In", "4b", 0.5, 0.5, 0.5]], "relaxed_in": "r²SCAN", "starting_structure": "a calculated one from the Alexandria database"}, "ground_state": {"method": "r²SCAN", "program": "dft", "energy_above_hull_meV_per_atom": 101, "magnetic_order": "ferromagnetic"}, "notes_on_the_results": {"notes": ["The mean ε₁ first rises through zero at 4.10 eV, but with an ε₂ of 6.4 that is too damped to count as a plasmon. The mean ε has no plasmon up to 24 eV.", "Up to 8 eV, the mean ε₂ of the transitions between bands has local peaks of 37 at 0.8 eV and 9.5 at 6.7 eV. It is already over 1 at 0.3 eV, the lowest energy that is looked at, so no onset is given.", "The absorption of a small sphere of it in water has no strong, clear peak between 0.5 and 5 eV, but rises to 53 μm² per μm³ by 5 eV. The sphere's plasmon needs ε₁ near −3.5 and a small ε₂.", "The remaining notes are on the crystal's structure and ground state.", "DFT often gives a metal weak moments that the real one lacks, so this one's may not be real."]}, "run_times": {"this_property": ["r²SCAN single point with independent-particle optics (4 atoms, 15×15×15 k-mesh, 65 bands, k·p interpolation between the k-points, spin-polarised): 63 s on 4 vCPUs (Intel Xeon)."]}}